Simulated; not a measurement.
{"formula": "AuIrSe4", "space_group": "P2/m", "property": "spin–orbit splittings at the band edges", "method": {"name": "r²SCAN with spin–orbit coupling", "program": "dft", "known_error": "In our tests on 11 semiconductors with no atom heavier than tellurium, r²SCAN's split-off energies were typically 5% under the measured ones (in Carrier and Wei, arXiv:cond-mat/0403409), while its gaps are usually too narrow, and its spin splittings have had only one test against measurement (Sakano et al., arXiv:1205.3005)."}, "notes": ["The bands, and so the gap, were made self-consistent with spin–orbit coupling, with no atom moved.", "The crystal has an inversion, which with time reversal keeps every level twofold, so no band's spins are split.", "Coordinates of k are in the reciprocal axes of the conventional cell."], "caution": "The crystal's structure or ground state is in some doubt; see the notes after the results.", "values": {"r²SCAN_gap_without_the_coupling_eV": 0.3, "r²SCAN_gap_with_the_coupling_eV": 0.31, "valence_top_at": "near k = (0.47, 0, 0.45)", "conduction_bottom_at": "near k = (0.49, 0.27, −0.01)", "valence_spin_splitting_meV": 0, "valence_spin_splitting_coefficient_α_eV_Å": 0, "conduction_spin_splitting_meV": 0, "conduction_spin_splitting_coefficient_α_eV_Å": 0}, "structure": {"cell": {"a": 4.908, "b": 3.737, "c": 7.24, "beta": 91.61}, "sites": [["Au", "1a", 0, 0, 0], ["Ir", "1f", 0, 0.5, 0.5], ["Se", "2m", 0.2975, 0, 0.3967], ["Se", "2n", 0.208, 0.5, 0.8182]], "relaxed_in": "r²SCAN", "starting_structure": "a calculated one from the Alexandria database"}, "ground_state": {"method": "r²SCAN", "program": "dft", "energy_above_hull_meV_per_atom": 0, "magnetic_order": "none"}, "notes_on_the_results": {"notes": ["Without the coupling, the valence edge at the zone-boundary point k = (0.5, 0, −0.5) has three levels within 867 meV. With it, the second pair of levels there lies 644 meV lower than the first, and the third 1.11 eV lower. The closest fit to one threefold level has a split-off energy of 562 meV. That doesn't count as a value, since levels so far apart may be unrelated, and fit by chance.", "Without the coupling, the conduction edge isn't a threefold level that lies clear of the other bands, so it gets no split-off energy.", "The remaining notes are on the crystal's structure and ground state.", "In r²SCAN, a gap as narrow as this crystal's is often half the real one, or less."]}, "run_times": {"this_property": ["r²SCAN+SOC single point with band energies (6 atoms, 120 k-points, with a search for the band edges over many further k-points): 11 s on 16 vCPUs (AMD EPYC)."]}}